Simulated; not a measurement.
{"formula": "MnFe2Ni", "space_group": "I4/mmm", "property": "electric field gradients and quadrupole couplings", "method": {"name": "r²SCAN", "program": "our DFT code", "known_error": "In our tests on 74 crystals, none a known magnet or with a U, 83 quadrupole couplings lay typically 10% from the measured ones, but small ones can be far off, and in four salts with nearly degenerate d orbitals Fe's Mössbauer splittings were mostly 1.6 to 3 times too large."}, "notes": ["The gradients are for atoms at rest. Vzz is the tensor's principal value of largest size. A coupling is the size of eQVzz/h, for the isotope's tabulated quadrupole moment Q (Stone, IAEA, INDC(NDS)-0833, 2021).", "The gradient at Ni is less sure than the known error says. In our repeats of gradients over 0.3 × 10²¹ V/m² that passed our other checks, our DFT code's and VASP's sizes differed by over a quarter at 17 of 48 sites of Ni and 12 of 44 of Ir, against 4% of all others.", "The gradients are those of the magnetic state, whose order, uneven filling of the orbitals or slight distortion can give a site a gradient or an asymmetry that the structure's symmetry forbids. Where it makes a site's atoms differ, the largest is given. An NQR line leaves out the hyperfine field of that order, which would split it.", "The remaining notes are on the crystal's structure and ground state.", "r²SCAN puts the magnetic metals Cr, Fe and Co too low in energy beside many of their compounds, so one that has been made can seem unstable, most of all where that element is among its competing phases.", "r²SCAN can give a metal moments that are too large, or that the real one lacks, and can choose the wrong order."], "caution": "Some of these results are doubtful; see the notes after them.", "structure": {"cell": {"a": 3.52, "c": 7.584}, "sites": [["Mn", "2a", 0, 0, 0], ["Fe", "4d", 0, 0.5, 0.25], ["Ni", "2b", 0, 0, 0.5]], "relaxed_in": "r²SCAN", "starting_structure": "a calculated one from the Alexandria database"}, "values": {"sites": {"Mn": {"Vzz_1e21_V_per_m2": -0.95, "asymmetry": 0.0, "Vzz_axis": "along c", "isotope": "55Mn", "quadrupole_coupling_size_MHz": 7.59, "highest_NQR_line_MHz": 2.28}, "Fe": {"Vzz_1e21_V_per_m2": 4.37, "asymmetry": 0.0}, "Ni": {"Vzz_1e21_V_per_m2": -2.35, "asymmetry": 0.0, "isotope": "61Ni", "quadrupole_coupling_size_MHz": 9.22, "highest_NQR_line_MHz": 4.61}}}, "ground_state": {"method": "r²SCAN", "program": "our DFT code", "energy_above_hull_meV_per_atom": 146, "magnetic_order": "ferrimagnetic"}, "notes_on_the_results": {"notes": ["By Löwdin's projections, Mn's d orbitals hold 5.62 electrons, and dxy + dx²−y² − (dxz + dyz)/2 − dz² is −0.02, with z along the axis of Vzz. These counts move charge from anions to cations, so they compare only between sites with like neighbours, and to about 0.03 electron. A positive imbalance makes Vzz more positive, but uneven p orbitals, which aren't counted, often outweigh it.", "At Fe and Ni, a coarser mesh of k-points may change the gradient by up to a quarter, or by 0.04 × 10²¹ V/m² where it is small."]}, "run_times": {"this_property": ["Our DFT code, r²SCAN single point with electric field gradients, 2 runs (4 atoms, spin-polarised): 49 s (9,216 k-points) and 2.0 min (23,328 k-points) on 16 vCPUs (AMD EPYC).", "Our DFT code, r²SCAN single point (4 atoms, 4,500 k-points, spin-polarised): 78 s on 4 vCPUs (AMD EPYC).", "Together these used 50 vCPU-minutes."]}}